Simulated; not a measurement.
{"formula": "Ca5Al6O14", "space_group": "Cmc2_1", "property": "electric field gradients and quadrupole couplings", "method": {"name": "r²SCAN", "program": "dft", "known_error": "In our tests on 74 crystals, 83 quadrupole couplings of various elements lay typically 10% from the measured ones, and within 25% four times in five, though small ones can be far off."}, "notes": ["The gradients are for atoms at rest. Vzz is the tensor's principal value of largest size. A coupling is the size of eQVzz/h, for the isotope's tabulated quadrupole moment Q (Stone, IAEA, INDC(NDS)-0833, 2021). A site's number counts its element's sites in the structure's order.", "The remaining notes are on the crystal's structure and ground state.", "The gap in r²SCAN is typically 20 to 30% too narrow, by our tests."], "caution": "Some of these results are doubtful; see the notes after them.", "structure": {"cell": {"a": 11.264, "b": 10.977, "c": 10.283}, "sites": [["Ca", "4a", 0, 0.0245, 0], ["Ca", "8b", 0.1416, 0.3182, 0.0423], ["Ca", "8b", 0.1586, 0.3936, 0.4917], ["Al", "4a", 0, 0.201, 0.3019], ["Al", "4a", 0, 0.4988, 0.7785], ["Al", "8b", 0.1435, 0.1459, 0.7325], ["Al", "8b", 0.2442, 0.0985, 0.2657], ["O", "4a", 0, 0.1272, 0.6737], ["O", "4a", 0, 0.1987, 0.1329], ["O", "4a", 0, 0.3544, 0.3528], ["O", "4a", 0, 0.4929, 0.1093], ["O", "8b", 0.1271, 0.4358, 0.8562], ["O", "8b", 0.1263, 0.1317, 0.3703], ["O", "8b", 0.1593, 0.1488, 0.9015], ["O", "8b", 0.2152, 0.2767, 0.6656], ["O", "8b", 0.2261, 0.0249, 0.6566]], "relaxed_in": "r²SCAN", "starting_structure": "a measured one from the Crystallography Open Database"}, "values": {"sites": {"Ca1": {"Vzz_1e21_V_per_m2": -2.5, "asymmetry": 0.12, "isotope": "43Ca", "quadrupole_coupling_size_MHz": 2.46, "highest_NQR_line_MHz": 0.527}, "Ca2": {"Vzz_1e21_V_per_m2": -3.22, "asymmetry": 0.56, "isotope": "43Ca", "quadrupole_coupling_size_MHz": 3.18, "highest_NQR_line_MHz": 0.659}, "Ca3": {"Vzz_1e21_V_per_m2": 4.46, "asymmetry": 0.86, "isotope": "43Ca", "quadrupole_coupling_size_MHz": 4.4, "highest_NQR_line_MHz": 0.868}, "Al1": {"Vzz_1e21_V_per_m2": 0.95, "asymmetry": 0.94, "Vzz_axis": "towards a neighbouring O", "isotope": "27Al", "quadrupole_coupling_size_MHz": 3.36, "highest_NQR_line_MHz": 0.898}, "Al2": {"Vzz_1e21_V_per_m2": -2.33, "asymmetry": 0.52, "Vzz_axis": "along c (towards a neighbouring O)", "isotope": "27Al", "quadrupole_coupling_size_MHz": 8.25, "highest_NQR_line_MHz": 2.36}, "Al3": {"Vzz_1e21_V_per_m2": -1.82, "asymmetry": 0.99, "isotope": "27Al", "quadrupole_coupling_size_MHz": 6.45, "highest_NQR_line_MHz": 1.71}, "Al4": {"Vzz_1e21_V_per_m2": -1.42, "asymmetry": 0.31, "Vzz_axis": "towards a neighbouring O", "isotope": "27Al", "quadrupole_coupling_size_MHz": 5.03, "highest_NQR_line_MHz": 1.48}, "O1": {"Vzz_1e21_V_per_m2": 2.19, "asymmetry": 0.29, "isotope": "17O", "quadrupole_coupling_size_MHz": 1.35, "highest_NQR_line_MHz": 0.4}, "O2": {"Vzz_1e21_V_per_m2": 1.61, "asymmetry": 0.18, "isotope": "17O", "quadrupole_coupling_size_MHz": 0.994, "highest_NQR_line_MHz": 0.296}, "O3": {"Vzz_1e21_V_per_m2": 2.56, "asymmetry": 0.22, "isotope": "17O", "quadrupole_coupling_size_MHz": 1.59, "highest_NQR_line_MHz": 0.471}, "O4": {"Vzz_1e21_V_per_m2": 1.56, "asymmetry": 0.44, "isotope": "17O", "quadrupole_coupling_size_MHz": 0.965, "highest_NQR_line_MHz": 0.279}, "O5": {"Vzz_1e21_V_per_m2": 3.07, "asymmetry": 0.6, "isotope": "17O", "quadrupole_coupling_size_MHz": 1.9, "highest_NQR_line_MHz": 0.537}, "O6": {"Vzz_1e21_V_per_m2": 2.07, "asymmetry": 0.72, "isotope": "17O", "quadrupole_coupling_size_MHz": 1.28, "highest_NQR_line_MHz": 0.356}, "O7": {"Vzz_1e21_V_per_m2": 1.6, "asymmetry": 0.28, "isotope": "17O", "quadrupole_coupling_size_MHz": 0.991, "highest_NQR_line_MHz": 0.293}, "O8": {"Vzz_1e21_V_per_m2": 2.79, "asymmetry": 0.44, "isotope": "17O", "quadrupole_coupling_size_MHz": 1.73, "highest_NQR_line_MHz": 0.5}, "O9": {"Vzz_1e21_V_per_m2": -2.96, "asymmetry": 0.16, "isotope": "17O", "quadrupole_coupling_size_MHz": 1.83, "highest_NQR_line_MHz": 0.547}}}, "ground_state": {"method": "r²SCAN", "program": "dft", "energy_above_hull_meV_per_atom": 0, "magnetic_order": "none"}, "notes_on_the_results": {"notes": ["By Löwdin's projections, Al2's p orbital along the axis of Vzz holds 0.43 electrons, and the two across it 0.40 each on average; Al3's p orbital along the axis of Vzz holds 0.43 electrons, and the two across it 0.41 each on average; Al4's p orbital along the axis of Vzz holds 0.42 electrons, and the two across it 0.41 each on average. These counts move charge from anions to cations, so they compare only between sites with like neighbours, and to about 0.03 electron. So small an imbalance says little about the gradient.", "Where the asymmetry is near 1, Vzz's sign and axis say little."]}, "run_times": {"this_property": ["r²SCAN single point with electric field gradients (50 atoms, 72 k-points): 16 s on 16 vCPUs (AMD EPYC).", "r²SCAN single point (50 atoms, 72 k-points): 1.9 min on 16 vCPUs (Intel Xeon).", "Together these used 35 vCPU-minutes."]}}